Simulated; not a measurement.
{"formula": "Sc3Zr3MnBi2", "space_group": "P-62m", "property": "plasma frequency and Fermi velocity", "method": {"name": "r²SCAN", "program": "The DFT code and BoltzTraP2 26.3.1", "known_error": "In our tests on 28 metals, its plasma frequencies missed the measured ones by 13% in the median and were mostly too high, most of all in the magnets Fe and FeSn, at 1.7 and 2.6 times the measured."}, "notes": ["BoltzTraP2 interpolated the bands from 600 irreducible k-points. The sums over the Fermi surface are at 300 K, without spin–orbit coupling, averaged over magnetic domains. The plasma frequency is Drude's, unscreened. All electrons are taken to have one mean free path λ, which isn't calculated. Correlations that make electrons heavier are left out.", "These are the figures of the magnetic order that is given, and can change much with that order.", "The remaining notes are on the crystal's structure and ground state.", "r²SCAN can give a metal moments that are too large, or that the real one lacks, and can choose the wrong order."], "caution": "The crystal's structure or ground state is in some doubt; see the notes after the results.", "values": {"plasma_frequency_eV": 1.46, "rms_fermi_velocity_1e5_m_per_s": 1.38, "resistivity_times_mean_free_path_1e-16_ohm_m2": 35.6, "lowest_plasma_frequency_eV": 1.26, "highest_plasma_frequency_eV": 1.8, "resistivity_times_mean_free_path_along_best_axis_1e-16_ohm_m2": 25.0, "resistivity_times_mean_free_path_along_worst_axis_1e-16_ohm_m2": 45.2}, "structure": {"cell": {"a": 7.793, "c": 4.013}, "sites": [["Sc", "3f", 0.3913, 0, 0], ["Zr", "3g", 0.77, 0, 0.5], ["Mn", "1a", 0, 0, 0], ["Bi", "2d", "1/3", "2/3", 0.5]], "relaxed_in": "r²SCAN", "starting_structure": "a calculated one from the Open Quantum Materials Database"}, "ground_state": {"method": "r²SCAN", "program": "dft", "energy_above_hull_meV_per_atom": 43, "magnetic_order": "antiferromagnetic", "kind_of_order_is_decided_in_this_method": false}, "notes_on_the_results": {"notes": ["The plasma frequency is 1.26 eV in the ab plane and 1.80 along c, with a root mean square of 1.46. On their own k-mesh, these sums have 1.00 states per eV and atom at the Fermi level.", "The resistivity times λ is 45.2 × 10⁻¹⁶ Ω m² in the ab plane and 25.0 along c, with a harmonic mean of 35.6.", "The remaining notes are on the crystal's structure and ground state.", "The magnetic order is undecided, since the lowest states are too close to rank with confidence.", "In its magnetic order, a distortion strains the crystal by up to 0.3% and shifts atoms by up to 0.02 Å, which is averaged out in the structure that is given."]}, "run_times": {"this_property": ["r²SCAN single point with band energies, 8 runs (18 atoms, 288 k-points, spin-polarised): from 1.9 min (bands at 42 k-points) to 5.5 min (bands at 320 k-points) on 16 vCPUs (AMD EPYC), summing to 29 min.", "BoltzTraP2, band interpolation and Boltzmann transport, 4 runs (18 atoms, 22 bands): from 5 s (42 irreducible k-points) to 6 s (240 irreducible k-points) on 4 vCPUs (AMD EPYC), summing to 22 s.", "Together these used 7.7 vCPU-hours."]}}